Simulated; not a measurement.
{"formula": "RhSbP", "space_group": "P2_1/c", "property": "phonon spectrum", "method": {"name": "harmonic phonons by finite displacements in r²SCAN", "program": "The DFT code for the forces and phonopy 4.13 for the interpolation, with our own scripts for the force constants and sums", "known_error": "In our tests of r²SCAN on insulators without moments, the highest optical frequency at Γ, without any longitudinal shift, was typically 1.3% from the measured one (91 crystals) and the entropy at 298 K 1.2% (62), with nine in ten within about 6 and 4%, but one soft polar mode was 30% too low."}, "notes": ["The force constants are from frozen waves at 8 distinct wavevectors, on a superlattice that is at least 12 Å across.", "The LO–TO splitting is from Born charges and ε∞ found by perturbation theory with r²SCAN.", "The sums over the modes are given whether or not the crystal survives to each temperature, and leave out anharmonicity and thermal expansion.", "An instability between the calculated wavevectors could be missed, as could a weak one to a uniform strain.", "The Debye temperature is that of a Debye spectrum with the same mean frequency, and can lie far from the usual one, which rests on the sound waves.", "The dispersion's lines are in the reciprocal axes of the conventional cell, and run from Γ up to the wave that doubles the primitive cell. A point with * is interpolated, which is least sure for the lowest branches, and can make a real mode imaginary. At ζ = 0 the longitudinal modes have their shift for that direction.", "Wavevectors q are in the reciprocal axes of the conventional cell.", "The values leave out spin–orbit coupling."], "caution": "The crystal's structure or ground state is in some doubt; see the notes after the results.", "values": {"has_imaginary_modes": false, "highest_frequency_cm-1": 426, "optical_frequencies_at_gamma_cm-1": [98, 100, 123, 126, 127, 129, 154, 158, 161, 185, 190, 190, 196, 196, 197, 203, 204, 206, 211, 242, 250, 281, 284, 297, 304, 333, 344, 345, 359, 381, 388, 393, 426], "frequencies_at_zone_boundary_cm-1": {"q = (1/2, 0, 0)": [63, 80, 86, 86, 128, 135, 138, 142, 144, 146, 153, 156, 163, 179, 185, 186, 189, 200, 201, 214, 217, 220, 250, 250, 285, 287, 291, 325, 333, 349, 350, 357, 381, 391, 401, 423], "q = (0, 0, 1/2)": [75, 75, 84, 84, 134, 134, 137, 137, 141, 141, 149, 149, 178, 178, 189, 189, 198, 198, 208, 208, 219, 219, 249, 249, 281, 281, 313, 313, 340, 340, 351, 351, 386, 386, 410, 410], "q = (0, 1/2, 0)": [78, 78, 92, 92, 126, 126, 128, 128, 145, 145, 156, 156, 167, 167, 185, 185, 200, 200, 208, 208, 212, 212, 247, 247, 277, 277, 303, 303, 341, 341, 356, 356, 388, 388, 413, 413], "q = (1/2, 0, 1/2)": [99, 99, 106, 106, 119, 119, 138, 138, 142, 142, 154, 154, 172, 172, 191, 191, 198, 198, 203, 203, 220, 220, 242, 242, 284, 284, 291, 291, 340, 340, 356, 356, 387, 387, 414, 414], "q = (1/2, 1/2, 1/2)": [101, 101, 113, 113, 126, 126, 128, 128, 138, 138, 159, 159, 181, 181, 194, 194, 195, 195, 204, 204, 208, 208, 246, 246, 283, 283, 291, 291, 343, 343, 361, 361, 394, 394, 413, 413], "q = (1/2, 1/2, 0)": [106, 106, 113, 113, 125, 125, 134, 134, 134, 134, 148, 148, 179, 179, 186, 186, 194, 194, 202, 202, 216, 216, 252, 252, 285, 285, 306, 306, 343, 343, 357, 357, 391, 391, 411, 411], "q = (0, 1/2, 1/2)": [109, 109, 111, 111, 124, 124, 127, 127, 136, 136, 153, 153, 175, 175, 193, 193, 196, 196, 206, 206, 211, 211, 254, 254, 286, 286, 300, 300, 345, 345, 356, 356, 393, 393, 408, 408]}, "dispersion_cm-1": {"(ζ, 0, 0)": {"ζ = 0": [0, 0, 0, 98, 100, 123, 125, 127, 129, 154, 158, 162, 185, 190, 190, 196, 196, 200, 203, 204, 211, 220, 242, 250, 281, 284, 297, 318, 333, 344, 347, 359, 381, 388, 401, 426], "ζ = 1/4*": [39, 46, 83, 97, 102, 126, 129, 131, 133, 150, 156, 158, 184, 185, 191, 191, 198, 198, 203, 210, 211, 217, 247, 250, 283, 286, 294, 322, 333, 346, 349, 358, 381, 389, 401, 424], "ζ = 1/2": [63, 80, 86, 86, 128, 135, 138, 142, 144, 146, 153, 156, 163, 179, 185, 186, 189, 200, 201, 214, 217, 220, 250, 250, 285, 287, 291, 325, 333, 349, 350, 357, 381, 391, 401, 423]}, "(0, ζ, 0)": {"ζ = 0": [0, 0, 0, 98, 100, 123, 125, 127, 133, 154, 158, 161, 185, 190, 190, 196, 197, 199, 203, 206, 211, 216, 242, 250, 281, 284, 297, 304, 333, 345, 352, 359, 381, 391, 393, 426], "ζ = 1/4*": [40, 52, 81, 108, 109, 110, 124, 130, 133, 151, 154, 162, 179, 181, 189, 190, 198, 202, 205, 206, 210, 214, 245, 249, 278, 281, 300, 304, 336, 344, 354, 358, 383, 392, 399, 423], "ζ = 1/2": [78, 78, 92, 92, 126, 126, 128, 128, 145, 145, 156, 156, 167, 167, 185, 185, 200, 200, 208, 208, 212, 212, 247, 247, 277, 277, 303, 303, 341, 341, 356, 356, 388, 388, 413, 413]}, "(0, 0, ζ)": {"ζ = 0": [0, 0, 0, 98, 100, 123, 125, 127, 129, 154, 158, 162, 190, 190, 193, 196, 196, 201, 203, 204, 211, 211, 242, 250, 281, 284, 297, 329, 333, 344, 347, 359, 381, 388, 394, 426], "ζ = 1/4*": [42, 47, 84, 96, 100, 127, 129, 132, 134, 150, 153, 156, 183, 189, 190, 194, 198, 199, 204, 207, 215, 217, 246, 247, 281, 283, 302, 324, 336, 343, 347, 356, 382, 388, 399, 421], "ζ = 1/2": [75, 75, 84, 84, 134, 134, 137, 137, 141, 141, 149, 149, 178, 178, 189, 189, 198, 198, 208, 208, 219, 219, 249, 249, 281, 281, 313, 313, 340, 340, 351, 351, 386, 386, 410, 410]}}, "density_of_states": {"bin_width_cm-1": 25, "percent_of_modes": [0, 0, 1, 4, 10, 13, 6, 14, 12, 4, 1, 8, 3, 6, 5, 6, 5, 0]}, "mean_frequency_cm-1": 225, "mean_frequency_by_element_cm-1": {"Rh": 198, "Sb": 151, "P": 325}, "debye_temperature_of_the_mean_frequency_K": 431, "widest_gap_cm-1": 22, "branch_groups": [{"branches": 22, "range_cm-1": [0, 224], "kinetic_energy_percent": {"Sb": 52, "Rh": 42}}, {"branches": 2, "range_cm-1": [241, 254], "kinetic_energy_percent": {"Rh": 80, "Sb": 11}}, {"branches": 8, "range_cm-1": [276, 361], "kinetic_energy_percent": {"P": 85, "Rh": 10}}, {"branches": 4, "range_cm-1": [381, 426], "kinetic_energy_percent": {"P": 91}}], "zero_point_energy_meV_per_atom": 41.8, "vibrational_free_energy_meV_per_atom": {"50 K": 42, "100 K": 39, "200 K": 26, "298 K": 3, "600 K": -110, "1000 K": -317}, "vibrational_entropy_J_per_K_mol_atoms": {"50 K": 1.6, "100 K": 7.2, "200 K": 18.4, "298 K": 26.9, "600 K": 43.3, "1000 K": 55.8}, "isochoric_heat_capacity_J_per_K_mol_atoms": {"50 K": 4.3, "100 K": 12.2, "200 K": 19.8, "298 K": 22.3, "600 K": 24.2, "1000 K": 24.7}, "isochoric_specific_heat_at_298_K_J_per_g_K": 0.262, "mean_on_site_force_constant_N_per_m": {"Rh": 263, "Sb": 184, "P": 204}, "rms_displacement_along_one_axis_at_298_K_Å": {"Rh": 0.055, "Sb": 0.062, "P": 0.065}, "rms_displacement_along_one_axis_at_0_K_Å": {"Rh": 0.031, "Sb": 0.032, "P": 0.044}, "rms_displacement_by_axis_at_298_K_Å": {"Rh": {"a": 0.055, "b": 0.055, "c": 0.055}, "Sb": {"a": 0.063, "b": 0.061, "c": 0.063}, "P": {"a": 0.064, "b": 0.062, "c": 0.063}}}, "structure": {"cell": {"a": 6.239, "b": 6.199, "c": 6.256, "beta": 113.52}, "sites": [["Rh", "4e", 0.2058, 0.0158, 0.2032], ["Sb", "4e", 0.3421, 0.6237, 0.1402], ["P", "4e", 0.1488, 0.1364, 0.8273]], "relaxed_in": "r²SCAN", "starting_structure": "a calculated one from the Alexandria database"}, "ground_state": {"method": "r²SCAN", "program": "dft", "energy_above_hull_meV_per_atom": 0, "magnetic_order": "none"}, "notes_on_the_results": {"notes": ["The optical frequencies at Γ are without the shift of the longitudinal modes, which takes none above the highest.", "The zone's boundary is listed only where a wave doubles the cell. The softest mode there has 47% of its kinetic energy on Sb, 39% on Rh and 14% on P, and moves the atoms mostly along c.", "The remaining notes are on the crystal's structure and ground state.", "Without spin–orbit coupling, a narrow gap in r²SCAN of a compound of Sb, Te, Hg or Tl can be too wide as well as too narrow."]}, "run_times": {"this_property": ["r²SCAN single point, 82 runs: from 12 s (12 atoms, 256 k-points) to 83 s (24 atoms, 128 k-points) on 16 vCPUs, summing to 50 min.", "r²SCAN DFPT permittivity and Born charges with their ground state (12 atoms, 180 k-points, 900-point k-mesh for the density and further k-points of its own for the field's response): 2.2 min on 16 vCPUs (AMD EPYC).", "phonopy, phonon spectrum and thermal properties from given force constants (12 atoms): 4 s on 4 vCPUs (AMD EPYC).", "phonopy, phonon density of states from given force constants (12 atoms): 3 s on 4 vCPUs (AMD EPYC).", "phonopy, phonon dispersion from given force constants (12 atoms): 1 s on 4 vCPUs (AMD EPYC).", "Together these used 14 vCPU-hours."]}}